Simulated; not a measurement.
{"material": "amorphous Si₇₂Ca₁₆P₆Ti₆ oxide", "nominal_atomic_percent": {"Ca": 5.57, "O": 65.16, "P": 2.09, "Si": 25.09, "Ti": 2.09}, "how_its_cells_were_made": "The learned potential PET-MAD-S 1.6 cooled 6 melts of about 100 atoms (starting temperature 4100 to 4500 K) at 91 to 98 K/ps, with its pressure corrected to DFT's, to 45% of their starting temperature, and then to 300 K in a few ps. VASP, in r²SCAN+rVV10 without spin, then relaxed each glass's atoms and volume at 0 K. Springs kept the hot anions from pairing. So fast a quench leaves more disorder than a real glass has, and the composition may really crystallise or unmix.", "cell": "Number 3 of 6. One cell's values scatter about the glass's.", "atoms_in_the_cell": {"Ca": 6, "O": 65, "P": 2, "Si": 25, "Ti": 2}, "structure": {"method": "A learned potential's quench, last relaxed in r²SCAN+rVV10 by our DFT code.", "cubic_cell_side_angstrom": 11.33, "positions_angstrom": {"Ca": [[8.29, 1.84, 0.34], [4.05, 1.38, 10.82], [4.74, 9.74, 1.46], [2.12, 11.09, 8.19], [0.51, 2.13, 10.59], [5.65, 8.63, 7.14]], "O": [[4.39, 0.57, 1.54], [5.58, 5.3, 9.74], [4.6, 7.6, 2.79], [2.72, 1.93, 6.3], [2.53, 10.72, 5.88], [6.54, 5.07, 6.0], [7.79, 3.78, 8.32], [1.48, 8.25, 5.92], [6.82, 7.31, 11.27], [0.09, 3.72, 5.46], [10.59, 1.88, 1.14], [10.71, 7.19, 4.65], [9.06, 0.16, 3.28], [9.6, 2.88, 10.15], [4.77, 6.65, 6.98], [3.06, 5.55, 2.06], [6.2, 7.48, 4.96], [5.81, 9.78, 3.44], [2.46, 3.04, 0.17], [7.54, 0.15, 5.43], [4.11, 9.9, 8.08], [9.9, 10.34, 5.49], [8.85, 4.03, 5.53], [4.27, 3.54, 7.5], [8.95, 8.86, 10.31], [5.89, 1.33, 3.66], [9.46, 8.89, 2.97], [10.4, 8.32, 7.02], [9.93, 3.32, 3.26], [1.8, 3.96, 7.43], [7.46, 7.11, 9.0], [1.1, 3.25, 2.62], [0.08, 9.42, 11.02], [4.96, 0.53, 5.99], [3.35, 0.9, 3.9], [6.46, 2.69, 1.3], [9.2, 1.52, 8.01], [4.03, 3.0, 2.63], [10.75, 4.5, 1.03], [2.22, 9.42, 3.65], [5.63, 2.55, 9.64], [8.83, 10.38, 7.87], [8.11, 4.59, 1.22], [4.59, 10.32, 10.67], [7.08, 3.95, 3.61], [5.68, 5.3, 1.96], [6.67, 2.54, 5.83], [4.08, 8.74, 5.22], [0.32, 6.01, 6.81], [2.22, 9.55, 1.12], [7.58, 0.42, 9.67], [9.29, 10.57, 0.9], [9.82, 1.62, 5.27], [4.48, 5.58, 4.39], [4.9, 7.9, 9.52], [2.62, 2.01, 8.76], [9.6, 6.39, 2.38], [2.44, 9.03, 9.87], [0.13, 10.69, 7.66], [10.0, 11.31, 9.87], [10.52, 3.84, 7.93], [0.12, 10.51, 2.47], [9.34, 6.38, 11.04], [1.74, 0.14, 10.53], [0.47, 7.91, 2.38]], "P": [[8.8, 0.28, 8.84], [2.92, 2.88, 7.55]], "Si": [[10.39, 7.57, 3.12], [10.03, 3.17, 4.85], [3.43, 0.7, 5.47], [2.54, 9.23, 5.2], [9.06, 0.26, 4.89], [9.83, 10.37, 2.43], [7.27, 3.91, 5.19], [1.64, 9.94, 10.96], [4.06, 9.32, 9.56], [10.94, 3.16, 2.01], [6.04, 6.81, 9.87], [5.39, 6.14, 5.63], [4.44, 5.94, 2.79], [9.93, 10.0, 10.86], [9.45, 5.46, 1.07], [4.5, 1.46, 2.83], [10.25, 9.94, 7.03], [6.26, 1.11, 5.19], [0.3, 4.4, 6.9], [0.07, 7.43, 6.1], [1.23, 9.33, 2.4], [5.26, 8.46, 4.04], [6.75, 4.07, 2.01], [8.26, 7.41, 10.43], [9.22, 3.12, 8.63]], "Ti": [[5.92, 3.83, 8.63], [2.62, 3.75, 1.76]]}}, "density": {"method": "The volume that VASP's r²SCAN+rVV10 gave after the learned potential's quench.", "known_error": "It was 4% from the measured density (root mean square) in 45 oxide glasses and dense films.", "g_per_cm3": 2.44}, "thermal_conductivity": {"method": "Calculated by the harmonic theory of Allen and Feldman, in r²SCAN+rVV10 without spin, by our plane-wave PAW DFT code. That relaxed the cell's atoms again at its volume, to 0.003 eV/Å, and found its force constants by perturbation theory, at 500 eV and Γ. They were interpolated to 4×4×4 wavevectors, with the long-ranged forces of the Born charges. A mode's diffusivity sums its couplings to the others by the heat flux, and we gave that sum's delta function a Gaussian's standard deviation of 1.4 meV, which is four spacings of the lower half of the modes. The modes have Bose–Einstein statistics, and the structure is frozen at every temperature. Anharmonicity, the long free paths of sound waves, any electrons' heat and a film's interfaces are left out.", "known_error": "It usually reads low, and it failed its check on films. For about 55 bulk oxide glasses at room temperature, it gave a median 0.8 of the measured value, and 0.65 to 1.1 for eight in ten. About a quarter of those were measured as diffusivities, which we multiplied by our own heat capacities. For 19 oxide and nitride films the median was 0.8 too, but that range was 0.5 to 1.6, and it predicted the changes between one laboratory's films no better than assuming none. In–Zn and In–Ga–Zn oxides read 0.45 to 0.75, and no oxide of Hf or Zr could be checked. Other temperatures are nearly unchecked, and the cold values can be much lower still, as Si₃N₄'s was at 100 K.", "at_300_k_w_per_m_k": 0.75, "along_x_y_and_z_at_300_k_w_per_m_k": [0.767, 0.794, 0.689], "by_temperature_w_per_m_k": {"100 K": 0.405, "150 K": 0.542, "200 K": 0.635, "250 K": 0.701, "300 K": 0.75, "400 K": 0.818, "500 K": 0.862, "600 K": 0.891}}, "dielectric_response": {"method": "Perturbation theory in r²SCAN+rVV10 by our DFT code, on a shifted 2×2×2 mesh, with the ions' part from the harmonic modes at Γ. One soft mode can dominate that part in a cell.", "known_error": "These weren't themselves checked against measurements. In 356 oxide cells both constants were a median 2% above those of a method in VASP, whose static constant erred by about 25% against measured oxides. That one was 1.6 to 1.8 times too high for five of nine films with much La or Zr, and only 0.4 to 0.6 of the four highest measured constants, those of Nb₂O₅, SrTa₂O₆, LaLuO₃ and a bismuth borate.", "electronic_dielectric_constant": 2.37, "static_dielectric_constant": 5.38, "mean_born_charges_e": {"Ca": 2.35, "O": -1.66, "P": 3.52, "Si": 3.19, "Ti": 3.47}}, "run_times": ["r²SCAN+rVV10 relaxation, perturbation theory with a field and Allen–Feldman sums in our DFT code (100 atoms): 470 s on 16 vCPUs (AMD EPYC)."]}